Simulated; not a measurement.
{"formula": "TiRhIrPt", "space_group": "Pmmm", "property": "orbital make-up of the electronic states", "method": {"name": "r²SCAN, with Löwdin's projections of the states", "program": "our DFT code", "known_error": "In our tests on 61 crystals, our DFT code and VASP agreed within 0.05 eV on a centre and 1 point on a share nine times in ten, but another choice of orbitals often changes a share by 10 to 60% of itself, and typically moves a centre by 0.1 eV, or by 0.3 for an early metal's d and 0.7 for a metal's p."}, "notes": ["Our DFT code projects the states on free atoms' orbitals, made orthogonal by Löwdin's method, and our own script averages over energy, so counts and shares are approximate.", "A shell's centre is the mean energy of the middle 80% of its filled states, over all its element's atoms, and its marks are the means around their 10% and 90% points. Its count includes its share of the bonds, so a formally empty shell has one too.", "Energies are from the Fermi level, and states are counted down to −12 eV, or −17 for Ti 3d. A shell may have gaps between its marks, so its centre is a mean and needn't be a level. Weight in a distant band can pull a mark far out, and the centre too.", "Densities of states are of both spins, and are converged to about 5%, except beside narrow peaks and in dips. Those at the Fermi level are averaged over about 0.1 eV, so beside a steep edge they take in its tail.", "The rest of the states lies in shells that aren't named, such as most elements' outer s, or in no orbital, as between the atoms. Most metals' empty p shells aren't projected on, so their neighbours' counts and shares take in part of that weight.", "These states are calculated without spin–orbit coupling, which would split Ir 5d and Pt 5d."], "structure": {"cell": {"a": 3.81, "b": 3.862, "c": 3.901}, "sites": [["Ti", "1a", 0, 0, 0], ["Rh", "1d", 0.5, 0, 0.5], ["Ir", "1f", 0.5, 0.5, 0], ["Pt", "1g", 0, 0.5, 0.5]], "relaxed_in": "r²SCAN", "starting_structure": "a calculated one from the Alexandria database"}, "values": {"filled_shells": {"Ti 3d": {"electrons_per_atom": 2.8, "centre_eV": -2.72, "lower_mark_eV": -5.7, "upper_mark_eV": -0.6}, "Rh 4d": {"electrons_per_atom": 8.2, "centre_eV": -2.99, "lower_mark_eV": -5.6, "upper_mark_eV": -1.0}, "Ir 5d": {"electrons_per_atom": 7.9, "centre_eV": -3.17, "lower_mark_eV": -5.8, "upper_mark_eV": -0.9}, "Pt 5d": {"electrons_per_atom": 8.8, "centre_eV": -4.21, "lower_mark_eV": -6.0, "upper_mark_eV": -1.6}}, "states_at_the_fermi_level_per_eV_per_atom": 0.43, "mean_states_per_eV_per_atom_in_ranges_from_the_fermi_level": {"−1.5 to 0 eV": 0.91, "−0.3 to 0 eV": 0.49, "0 to 0.3 eV": 0.43, "0 to 1.5 eV": 0.64}, "shares_at_the_fermi_level_percent": {"Rh 4d": 29, "Ir 5d": 29, "Pt 5d": 16, "Ti 3d": 13, "the rest": 13}, "states_at_the_fermi_level_per_eV_per_atom_of_its_element": {"Ti 3d": 0.23, "Rh 4d": 0.5, "Ir 5d": 0.49, "Pt 5d": 0.27}}, "ground_state": {"method": "r²SCAN", "program": "our DFT code", "energy_above_hull_meV_per_atom": 7, "magnetic_order": "none"}, "notes_on_the_results": {"notes": ["Within 1.5 eV of the Fermi level the density of states, per eV and atom and averaged over about 0.1 eV, is highest (2.03) at the upper end of that range. Within 1.5 eV of the Fermi level it is lowest (0.24) at +1.00 eV."]}, "run_times": {"this_property": ["Our DFT code, r²SCAN single point with density of states (4 atoms, 9×9×9 k-mesh, 17×17×17 k-mesh for the density of states): 37 s on 4 vCPUs (AMD EPYC)."]}}